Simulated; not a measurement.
{"formula": "Li6CuCl8", "space_group": "I4/mmm", "property": "band gap", "method": {"name": "HSE06, without phonons or spin–orbit coupling", "program": "dft", "known_error": "In our tests on 44 magnetic insulators of 3d metals, HSE06 missed the measured gap, mostly an edge of absorption, by 0.7 eV on average, and was usually too wide."}, "notes": ["Whether the gap is direct is judged in the zone of the magnetic cell, which is twice as large as the crystal's primitive cell and folds its bands.", "The remaining notes are on the crystal's structure and ground state.", "r²SCAN can choose the wrong magnetic order, or give one to a crystal that really has none."], "caution": "The crystal's structure or ground state is in some doubt; see the notes after the results.", "structure": {"cell": {"a": 7.29, "c": 10.016}, "sites": [["Li", "4c", 0, 0.5, 0], ["Li", "8f", 0.25, 0.25, 0.25], ["Cu", "2a", 0, 0, 0], ["Cl", "4d", 0, 0.5, 0.25], ["Cl", "4e", 0, 0, 0.2288], ["Cl", "8h", 0.2447, 0.2447, 0]], "relaxed_in": "r²SCAN", "starting_structure": "a calculated one from the Alexandria database"}, "values": {"band_gap_eV": 2.34, "gap_type": "direct", "least_direct_gap_eV": 2.34, "sizes_of_the_largest_moments_within_atomic_spheres_μB": {"Cu": 0.7}}, "ground_state": {"method": "r²SCAN", "program": "dft", "energy_above_hull_meV_per_atom": 15, "band_gap_eV": 0.41, "magnetic_order": "antiferromagnetic"}, "notes_on_the_results": {"notes": ["The remaining notes are on the crystal's structure and ground state.", "The crystal's relaxation began in space group Fm-3m with 15 atoms in the primitive cell, and didn't keep that symmetry.", "Against the structure on which the magnetic orders were first compared, the lowest one's relaxation strains the crystal by up to 1.7% and shifts atoms by up to 0.11 Å."]}, "run_times": {"this_property": ["HSE06 single point with band energies (30 atoms, 18 k-points, bands at 5 k-points, spin-polarised): 42 s on 16 vCPUs (AMD EPYC)."]}}